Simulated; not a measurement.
{"formula": "Rb2Hg3ZnF12", "space_group": "R-3m", "property": "magnetic ground state among collinear orders", "method": {"name": "r²SCAN", "program": "dft", "known_error": "On oxides and halides that come out as metals without a U in our tests, it told rightly whether a magnet has a net moment or is an antiferromagnet in 25 of 44, and gave moments to 32 of 38 that have no magnetic order. Its competing phases and elements may have used any of our builds. Put on one zero, their energies agreed within 0.13 meV per atom in nine of ten, but about one magnetic run in fifty ended in another state."}, "notes": ["The moments are spins alone, and a site's is that within a sphere whose radius is about 0.4 of its atom's shortest bond.", "A label such as F1 counts that element's sites, in the structure's order.", "The values with spin–orbit coupling rest on a further run, with no atom moved and the spins started along c. All the others leave it out.", "Without a U, r²SCAN can turn an insulating oxide or halide with moments into a metal.", "r²SCAN can give a metal moments that are too large, or that the real one lacks, and can choose the wrong order."], "caution": "Some of these results are doubtful; see the notes after them.", "values": {"magnetic_order": "antiferromagnetic", "kind_of_order_is_decided_in_this_method": false, "net_moment_μB_per_formula_unit": 0.0, "site_moments_μB": {"Hg": [0.16, -0.16], "F1": [0.06, -0.06], "F2": [0.1, -0.1]}, "with_spin_orbit": {"sizes_of_spin_moments_μB": {"Hg": 0.15}}, "without_it_on_the_same_k_points": {"sizes_of_spin_moments_μB": {"Hg": 0.16}}, "list_of_orders": [{"order": "the ground state's order (spins opposed in all of the Hg–Hg pairs at 6.68 Å)", "energy_meV_per_magnetic_atom": -3.2}, {"order": "parallel spins", "energy_meV_per_magnetic_atom": 0}, {"order": "no moments", "energy_meV_per_magnetic_atom": 10.6}]}, "structure": {"cell": {"a": 7.959, "c": 18.744}, "sites": [["Rb", "6c", 0, 0, 0.3381], ["Hg", "9d", 0.5, 0, 0.5], ["Zn", "3a", 0, 0, 0], ["F", "18h", 0.1198, 0.8802, 0.9431], ["F", "18h", 0.1286, 0.8714, 0.2095]], "relaxed_in": "r²SCAN", "starting_structure": "a calculated one from the Alexandria database"}, "ground_state": {"method": "r²SCAN", "program": "dft", "energy_above_hull_meV_per_atom": 64}, "notes_on_the_results": {"notes": ["By their coarse meshes of k-points, the list's energies can be several meV off.", "The magnetic order is undecided, since the lowest states are too close to rank with confidence. One of them has a net moment of 1.9 μB per formula unit, and the values are for another. Spins are parallel out to 3.98 Å, and opposed in all of the Hg–Hg pairs at 6.66 Å and in none at 6.89 Å. The spins form alternating (001) layers, 6.2 Å apart.", "This is the lowest state found from seven collinear starts. The list's distances and energies, per Hg, are from rougher runs with fewer k-points, on the structure relaxed from parallel spins. With the two compared states relaxed and with the full k-points, this state lies 3.6 meV per Hg below parallel spins.", "The ground state's Fermi level lies about 0.3 eV below a gap of about 2.7 eV, with 4 holes between them for every 36 atoms."]}}